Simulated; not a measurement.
{"formula": "Ca2EuCu2O4Cl2", "space_group": "I4/mmm", "property": "relaxed structure and formation energy", "method": {"name": "r²SCAN", "program": "dft", "known_error": "On oxides and halides in our tests, it missed measured formation enthalpies by 0.07 eV per atom and volumes by 1% on average. Its competing phases and elements may have used any of our builds. Put on one zero, their energies agreed within 0.13 meV per atom in nine of ten, but about one magnetic run in fifty ended in another state."}, "notes": ["A learned potential took the relaxation's first steps, and DFT finished it. No distortion of lower symmetry was looked for, except any that an order of spins or orbitals brings, so the crystal may be unstable against one.", "The hull is built from a list of measured and predicted phases of these elements, in the same method. Most of those were relaxed by a learned potential and then loosely by DFT, which in a few left the potential's cell as it was.", "In our tests the cohesive energies of 22 transition metals missed by 0.4 eV per atom on average, and a compound carries its elements' errors in proportion.", "The states at the Fermi level are averaged over about 0.1 eV.", "Our list of phases has no other structure of this formula, so none was compared.", "Without a U, r²SCAN can turn an insulating oxide or halide with moments into a metal.", "r²SCAN can choose the wrong magnetic order in a metal."], "caution": "Some of these results are doubtful; see the notes after them.", "values": {"formation_energy_eV_per_atom": -2.25, "energy_above_hull_meV_per_atom": 28, "cohesive_energy_eV_per_atom": 4.8, "band_gap_eV": 0.0, "states_at_fermi_level_per_eV_per_atom": 0.59, "unenhanced_sommerfeld_coefficient_mJ_per_K2_per_mol_of_atoms": 1.38, "density_g_per_cm3": 5.06, "volume_Å3_per_atom": 14.75, "magnetic_order": "antiferromagnetic", "kind_of_order_is_decided_in_this_method": true, "net_moment_μB_per_formula_unit": 0.0, "dimensions_of_bonding": 3, "is_polar": false, "nearest_neighbours_Å": {"Cu–O": 1.95, "Ca–O": 2.5, "Eu–O": 2.53, "Cu–Cl": 2.77}, "neighbours": {"Ca": "4 O at 2.50 Å and 5 Cl (4 at 2.98 and 1 at 3.16 Å)", "Eu": "8 O at 2.53 Å and 8 Cu at 3.17 Å [EuO₈ cube]", "Cu": "4 O at 1.95 Å, 1 Cl at 2.77 Å, 1 Cu at 3.11 Å and 4 Eu at 3.17 Å", "O": "2 Cu at 1.95 Å (176° apart), 2 Ca at 2.50 Å and 2 Eu at 2.53 Å", "Cl": "1 Cu at 2.77 Å and 5 Ca (4 at 2.98 and 1 at 3.16 Å)"}, "shortest_distances_of_other_pairs_Å": {"Ca–Eu": 3.18, "Ca–Cu": 3.2, "Ca–Ca": 3.9, "Eu–Eu": 3.9}, "lowest_mixture_of_other_formulas": [{"formula": "Ca2CuO2Cl2", "space_group": "I4/mmm", "share_of_atoms": 0.636, "formation_energy_eV_per_atom": -2.339, "structure_is_from": "the Materials Project"}, {"formula": "EuCuO2", "space_group": "R-3m", "share_of_atoms": 0.364, "formation_energy_eV_per_atom": -2.171, "structure_is_from": "the Materials Project"}], "energy_above_that_mixture_meV_per_atom": 28}, "structure": {"cell": {"a": 3.899, "c": 21.338}, "sites": [["Ca", "4e", 0, 0, 0.1492], ["Eu", "2a", 0, 0, 0], ["Cu", "4e", 0, 0, 0.4271], ["O", "8g", 0, 0.5, 0.0758], ["Cl", "4e", 0, 0, 0.2972]], "relaxed_in": "r²SCAN", "before_relaxation": {"source": "a calculated one from the Open Quantum Materials Database", "space_group": "I4/mmm", "cell": {"a": 3.852, "c": 21.253}, "sites": [["Ca", "4e", 0, 0, 0.1491], ["Eu", "2a", 0, 0, 0], ["Cu", "4e", 0, 0, 0.4278], ["O", "8g", 0, 0.5, 0.0766], ["Cl", "4e", 0, 0, 0.2971]]}}, "notes_on_the_results": {"notes": ["Through its 4 O and 5 Cl, Ca shares faces with 4 Ca, 1 Eu and 4 Cu, edges with 4 Ca, and corners with 4 Ca, 4 Eu and 1 Cu. Through its 8 O, Eu shares faces with 2 Ca, edges with 4 Eu and 8 Cu, and corners with 8 Ca. Through its 4 O and 1 Cl, Cu shares faces with 4 Ca, edges with 4 Eu, and corners with 1 Ca and 4 Cu (Cu–O–Cu 176°).", "The formation energy is relative to fcc Ca, distorted bcc Eu (antiferromagnetic in r²SCAN), fcc Cu, O₂ molecules and Cl₂ molecules.", "r²SCAN puts Eu's filled 4f levels too high, which narrows the gap of a compound of divalent Eu or closes it, and its volume can be 5% too small. It also binds trivalent Eu too weakly, by about 0.6 eV for each Eu atom beyond its usual error, in our test against measurement. r²SCAN binds monovalent Cu in oxides too weakly against divalent Cu and the metal, by about 0.1 eV for each Cu atom in our test against measurement. So it makes Cu₂O unstable against CuO and Cu, though the real one is stable. r²SCAN binds monovalent Cu in halides too weakly against divalent Cu and the metal, by 0.3 to 0.5 eV for each Cu atom in our tests against measurement. So it makes the real CuCl, CuBr and CuI unstable, and halides with less Cu too stable.", "Its Eu has a moment of about 6 μB, which marks it as trivalent, or nearly so. The real trivalent ion has no moment in its ground state, since its orbital moment, which is left out here, cancels its spin. r²SCAN also puts its one empty majority-spin 4f level at or just above the Fermi level, which closes any real gap or makes it far too narrow."]}, "run_times": {"relaxation_and_ground_state": ["The learned potential PET-OMat, first guess at the structure, which DFT may not use (11 atoms): 10 s on 4 vCPUs (AMD EPYC).", "r²SCAN single point, 12 runs (spin-polarised): from 8 s to 67 s (both of those: 11 atoms, 100 k-points, light settings) on 4 vCPUs, summing to 4.2 min.", "r²SCAN single point, 7 runs (spin-polarised): from 8 s (22 atoms, 100 k-points, light settings) to 39 s (22 atoms, 400 k-points) on 16 vCPUs, summing to 2.0 min.", "r²SCAN relaxation (11 atoms, 256 k-points, spin-polarised, 6 steps): 17 s on 16 vCPUs (Intel Xeon).", "r²SCAN single point with band energies (22 atoms, 400 k-points, bands at 150 k-points, spin-polarised): 3.1 min on 16 vCPUs (Intel Xeon).", "Together these used 1.7 vCPU-hours."]}}